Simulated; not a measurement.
{"formula": "CsPbBr3", "space_group": "Pnma", "property": "relaxed structure and ground state", "method": {"name": "AM05", "program": "VASP 6.6.1", "in_general": "The crystal is relaxed with density functional theory in VASP, a plane-wave PAW code, using AM05, a GGA functional, with spin. DFT starts from a learned potential's guess (PET-MAD or PET-OMat) where that lies near the starting structure, and from the starting structure too where the guess goes far. A few collinear magnetic orders are tried wherever a moment survives, and the relaxation keeps the starting symmetry unless such an order lowers it. All this is at 0 K, for perfectly ordered crystals, without zero-point energy, spin–orbit coupling, a Hubbard U or long-range dispersion forces. VASP gives the energies, forces and stresses, and our own optimiser moves the atoms and the cell, with the stress corrected for the finite cutoff.", "caveats": ["Spin–orbit coupling, which is left out, may narrow this gap. In our tests on 186 insulators with lead, pooled over methods from PBE and r²SCAN to hybrids and G₀W₀, it took 0.3 eV off the gap in the median, and up to 1.4."]}, "values": {"volume_Å3_per_atom": 40.6, "density_g_per_cm3": 4.74, "formation_energy_eV_per_atom": -1.281, "band_gap_eV": 1.97, "least_direct_gap_eV": 1.97, "magnetic_order": "none"}, "structure": {"cell": {"a": 8.436, "b": 11.767, "c": 8.181}, "sites": [["Cs", "4c", 0.0561, 0.25, 0.4842], ["Pb", "4a", 0, 0, 0], ["Br", "4c", 0.4861, 0.25, 0.5698], ["Br", "8d", 0.2087, 0.5367, 0.7064]], "relaxed_in": "AM05", "starting_structure": "a measured one from the Crystallography Open Database", "before_relaxation": {"space_group": "Pnma", "cell": {"a": 8.244, "b": 11.735, "c": 8.198}, "sites": [["Cs", "4c", 0.031, 0.25, 0.493], ["Pb", "4a", 0, 0, 0], ["Br", "4c", 0.4963, 0.25, 0.5455], ["Br", "8d", 0.2065, 0.5239, 0.7061]]}}, "measured": ["Measured at an unlisted temperature: a = 8.244 Å, b = 11.735 Å and c = 8.198 Å (Stoumpos et al., Crystal Growth & Design, 2013; COD 4510745). The relaxed volume is 2.4% larger. In the measured cell, the relaxed fractional coordinates put every atom within 0.22 Å of its measured place."], "notes_on_the_results": {"notes": ["Relaxed CsPbBr₃: space group Pnma, 20 atoms in the primitive cell, 40.60 Å³ per atom, 4.74 g/cm³", "Neighbours: Cs has 8 Br at 3.69 to 4.04 Å [1 more Br at 4.57 Å]. Pb has 6 Br (2 at 3.00 and 4 at 3.01 Å) [PbBr₆ octahedron]. Br1 has 2 Pb at 3.00 Å (158° apart) and 2 Cs at 3.69 and 3.70 Å. Br2 has 2 Pb at 3.01 Å (155° apart) and 3 Cs (1 at 3.70, 1 at 3.92 and 1 at 4.04 Å).", "DFT ends in this structure both from the starting structure and from a learned potential's guess.", "Formation energy: −1.281 eV per atom, from bcc Cs (space group Im-3m), fcc Pb (space group Fm-3m) and solid Br₂ (space group Cmce).", "Magnetism: no moments survive from a start with parallel spins.", "Band gap (AM05): 1.97 eV, direct, at Γ. Spin–orbit coupling, which is left out, may narrow this gap. In our tests on 186 insulators with lead, pooled over methods from PBE and r²SCAN to hybrids and G₀W₀, it took 0.3 eV off the gap in the median, and up to 1.4."]}, "run_times": {"this_calculation": ["VASP, AM05 single point, 2 runs (20 atoms, 8 k-points, spin-polarised, light settings): 1.7 to 1.8 min each on 32 vCPUs.", "The learned potential PET-OMat, finite-difference Hessian to precondition DFT's relaxation, 3 runs (20 atoms): 10 s each on 4 vCPUs (AMD EPYC), summing to 30 s.", "VASP, AM05 relaxation, 3 runs (20 atoms): from 4.8 min (24 k-points, 3 steps) to 6.1 min (8 k-points, 5 steps) on 32 vCPUs, summing to 17 min.", "VASP, AM05 single point with band energies (20 atoms, 18 k-points, bands at 51 k-points): 6.0 min on 32 vCPUs (AMD EPYC).", "Together these used 14 vCPU-hours."]}}